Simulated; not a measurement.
{"formula": "RuS2", "space_group": "Pa-3", "property": "a calculation that gave no result", "of": "the paramagnet's gap, local moments and mass enhancement, from its d electrons' repulsion", "method": {"name": "DFT+DMFT, starting from the crystal as relaxed in r²SCAN", "program": "Quantum ESPRESSO 7.5", "settings": {"double_counting": "fixed", "bands": "pbesol", "kelvin": 600, "anion_u": true}, "in_general": "Dynamical mean-field theory solves open d shells' density–density repulsion by quantum Monte Carlo, without magnetic order, spin–orbit coupling or correlations between atoms. It starts from DFT, with a fixed U lowering anions' p levels. U is from linear response (±0.5 eV), and J 70% of the atom's. Gaps are mostly within 1 eV of measurement (Fe₂O₃'s is nearly doubled), γ within about threefold. Some Mott insulators stay metallic. This calculation starts from PBEsol's bands. In our tests its gaps on r²SCAN's and PBEsol's bands differed by up to about 0.8 eV, either way. On r²SCAN's its γ was lower in 9 of 10 metals, typically by 15%, and so further below measurement in 8. On r²SCAN's bands over a third of the high-spin oxides of Mn, Fe and Co didn't settle, and so got no values. On PBEsol's, the fluoride MnF₂'s gap is 2 to 4 eV too narrow. Quantum ESPRESSO gives the bands and U. TRIQS gives the orbitals and lattice sums, and w2dynamics the Monte Carlo, which TRIQS repeats. Our own scripts run the loop, fit the self-energy, and derive gaps, masses and γ."}, "notes": ["Its times may leave out other runs that it had begun."], "structure": {"cell": {"a": 5.632}, "sites": [["Ru", "4a", 0, 0, 0], ["S", "8c", 0.3878, 0.3878, 0.3878]], "relaxed_in": "r²SCAN", "starting_structure": "a measured one from the Crystallography Open Database"}, "notes_on_the_results": {"notes": ["In PBEsol without spin, the d shell of Ru has under 0.25 states in the nearest 1.5 eV of the filled bands or of the empty ones. That is this method's cut-off, so it finds no open shell to correlate."]}, "run_times": {"this_calculation": ["Quantum ESPRESSO, PBEsol ground state with its orbital projections (12 atoms): 10 s on 16 vCPUs (AMD EPYC)."]}}